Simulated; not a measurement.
{"formula": "Cu2ZnSI2", "space_group": "Cmc2_1", "property": "Bader charges", "method": {"name": "r²SCAN+rVV10, with Bader's analysis of the density", "program": "our DFT code", "known_error": "In our tests on over 100 crystals, our DFT code's and VASP's mean charges of an element differed by 0.01 e in the median, and by about 0.3 e at most, in perchlorates, where our DFT code's match a calculation with all the electrons."}, "notes": ["A Bader charge is not an oxidation state: in a salt it's usually smaller, and in an alloy it also counts how the atoms share the space.", "Our own script averages the atoms' charges, and gives any maximum of the density on a bond between two like atoms of a non-metal or metalloid to those atoms.", "The values leave out spin–orbit coupling.", "The remaining notes are on the crystal's structure and ground state.", "r²SCAN binds monovalent Cu in halides too weakly against divalent Cu and the metal, by 0.3 to 0.5 eV for each Cu atom in our tests against measurement. So it makes the real CuCl, CuBr and CuI unstable, and halides with less Cu too stable.", "r²SCAN+rVV10 puts Cu's and Ag's filled d levels too high, so such a compound's gap is typically 1 to 2 eV too narrow, and can close."], "structure": {"cell": {"a": 12.339, "b": 7.04, "c": 6.68}, "sites": [["Cu", "8b", 0.1457, 0.1891, 0], ["Zn", "4a", 0, 0.3806, 0.4517], ["S", "4a", 0, 0.3373, 0.1144], ["I", "8b", 0.1648, 0.1699, 0.6103]], "relaxed_in": "r²SCAN+rVV10", "starting_structure": "a calculated one, made by putting other elements into a structure from the Materials Project or the Crystallography Open Database and relaxing it with the learned potential PET-OMat"}, "values": {"mean_charges_e": {"Cu": 0.41, "Zn": 0.88, "S": -0.9, "I": -0.4}, "mean_basin_volumes_Å3": {"Cu": 15.7, "Zn": 14.5, "S": 25.2, "I": 37.0}}, "ground_state": {"method": "r²SCAN+rVV10", "program": "our DFT code", "energy_above_hull_meV_per_atom": 45, "magnetic_order": "none"}, "run_times": {"this_property": ["Our DFT code, r²SCAN+rVV10 single point with Bader charges (12 atoms, 128 k-points): 92 s on 4 vCPUs (Intel Xeon)."]}}